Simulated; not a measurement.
{"formula": "K3Cr2HfSe6", "space_group": "C2/m", "property": "Bader charges", "method": {"name": "r²SCAN+rVV10, with Bader's analysis of the density", "program": "our DFT code", "known_error": "In our tests on over 100 crystals, our DFT code's and VASP's mean charges of an element differed by 0.01 e in the median, and by about 0.3 e at most, in perchlorates, where our DFT code's match a calculation with all the electrons."}, "notes": ["A Bader charge is not an oxidation state: in a salt it's usually smaller, and in an alloy it also counts how the atoms share the space.", "Our own script averages the atoms' charges, and gives any maximum of the density on a bond between two like atoms of a non-metal or metalloid to those atoms.", "Electrons between the atoms, as in an electride, count as an atom's unless the density has a maximum there.", "The values leave out spin–orbit coupling.", "The remaining notes are on the crystal's structure and ground state.", "Without a U, r²SCAN+rVV10 can turn an insulating sulfide or selenide with moments into a metal, as r²SCAN did GaV₄S₈ in our tests, though most such metals had no gap in HSE06 either.", "r²SCAN+rVV10 can give a metal moments that are too large, or that the real one lacks, and can choose the wrong order.", "r²SCAN puts the magnetic metals Cr, Fe and Co too low in energy beside many of their compounds, so this crystal's energy above the hull may be too high."], "caution": "The crystal's structure or ground state is in some doubt; see the notes after the results.", "structure": {"cell": {"a": 6.792, "b": 11.584, "c": 7.812, "beta": 107.26}, "sites": [["K", "2a", 0, 0, 0], ["K", "4g", 0, 0.3345, 0], ["Cr", "4h", 0, 0.1663, 0.5], ["Hf", "2d", 0, 0.5, 0.5], ["Se", "4i", 0.2239, 0, 0.6883], ["Se", "8j", 0.2277, 0.3301, 0.6917]], "relaxed_in": "r²SCAN+rVV10", "starting_structure": "a calculated one from the Alexandria database"}, "values": {"mean_charges_e": {"K": 0.78, "Cr": 1.23, "Hf": 2.13, "Se": -1.15}, "mean_basin_volumes_Å3": {"K": 20.6, "Cr": 11.9, "Hf": 13.4, "Se": 32.4}}, "ground_state": {"method": "r²SCAN+rVV10", "program": "our DFT code", "energy_above_hull_meV_per_atom": 28, "magnetic_order": "ferromagnetic", "kind_of_order_is_decided_in_this_method": false}, "notes_on_the_results": {"notes": ["The remaining notes are on the crystal's structure and ground state.", "The magnetic order is undecided, since the lowest states are too close to rank with confidence.", "The ground state's Fermi level lies about 0.3 eV above a gap of about 1.2 eV, with 1 electron between them for every 12 atoms."]}, "run_times": {"this_property": ["Our DFT code, r²SCAN+rVV10 single point with Bader charges (12 atoms, 360 k-points, spin-polarised): 1.8 min on 16 vCPUs (Intel Xeon)."]}}